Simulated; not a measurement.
{"formula": "Ba3Pd6In5", "space_group": "Immm", "property": "plasma frequency and Fermi velocity", "method": {"name": "r²SCAN", "program": "The DFT code and BoltzTraP2 26.3.1", "known_error": "In our tests on 28 metals, its plasma frequencies missed the measured ones by 13% in the median and were mostly too high, most of all in the magnets Fe and FeSn, at 1.7 and 2.6 times the measured."}, "notes": ["BoltzTraP2 interpolated the bands from 2022 irreducible k-points. The sums over the Fermi surface are at 300 K, without spin–orbit coupling. The plasma frequency is Drude's, unscreened. All electrons are taken to have one mean free path λ, which isn't calculated. Correlations that make electrons heavier are left out."], "values": {"plasma_frequency_eV": 3.56, "rms_fermi_velocity_1e5_m_per_s": 4.78, "resistivity_times_mean_free_path_1e-16_ohm_m2": 20.1, "lowest_plasma_frequency_eV": 3.14, "highest_plasma_frequency_eV": 4.11, "resistivity_times_mean_free_path_along_best_axis_1e-16_ohm_m2": 15.2, "resistivity_times_mean_free_path_along_worst_axis_1e-16_ohm_m2": 26.6}, "structure": {"cell": {"a": 4.721, "b": 10.435, "c": 13.64}, "sites": [["Ba", "2a", 0, 0, 0], ["Ba", "4i", 0, 0, 0.3082], ["Pd", "4h", 0, 0.1857, 0.5], ["Pd", "8l", 0, 0.2814, 0.1135], ["In", "2d", 0.5, 0, 0.5], ["In", "8l", 0, 0.3263, 0.3247]], "relaxed_in": "r²SCAN", "starting_structure": "a calculated one from the Alexandria database"}, "ground_state": {"method": "r²SCAN", "program": "dft", "energy_above_hull_meV_per_atom": 49, "magnetic_order": "none"}, "notes_on_the_results": {"notes": ["The plasma frequency is 4.11 eV along a, 3.36 along b and 3.14 along c, with a root mean square of 3.56. On their own k-mesh, these sums have 0.51 states per eV and atom at the Fermi level.", "The resistivity times λ is 15.2 × 10⁻¹⁶ Ω m² along a, 21.9 along b and 26.6 along c, with a harmonic mean of 20.1."]}, "run_times": {"this_property": ["r²SCAN single point with band energies, 10 runs (14 atoms, 135 k-points): from 15 s (bands at 54 k-points) to 69 s (bands at 1,011 k-points) on 16 vCPUs (AMD EPYC), summing to 7.4 min.", "BoltzTraP2, band interpolation and Boltzmann transport, 5 runs (14 atoms, 8 bands): from 3 s (120 irreducible k-points) to 27 s (2,022 irreducible k-points) on 4 vCPUs (AMD EPYC), summing to 47 s.", "Together these used 2.0 vCPU-hours."]}}